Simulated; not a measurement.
{"formula": "AgVCl5", "space_group": "C2/c", "property": "effective masses", "method": {"name": "r²SCAN+U+rVV10 without spin–orbit coupling or phonons, as the bare bands' conductivity masses, averaged over each edge's carriers at 300 K", "program": "The DFT code and BoltzTraP2 26.3.1"}, "notes": ["A carrier's mass is the harmonic mean over directions.", "The distance to the next band is the least at one k-point, among the states within 0.1 eV of the edge.", "A density-of-states mass is that of one band with both spins which would hold as many carriers.", "The moments are held in their order, which a real crystal may have lost at 300 K. Another order, even of nearly the same energy, can halve or double a heavy mass.", "These masses can depend strongly on the U, and with the same U two codes differed by a quarter in one of our tests. Real carriers in such a crystal may hop as small polarons, which are left out.", "Coordinates of k are in the reciprocal axes of the conventional cell.", "The remaining notes are on the crystal's structure and ground state.", "In our tests on five chlorides and bromides, the gap in r²SCAN with a U was up to 1.5 eV too narrow.", "r²SCAN+U+rVV10 can choose the wrong magnetic order, or give one to a crystal that really has none.", "A U can give moments to a compound with one d electron that really has none, as it does the metal SrVO₃, and VO₂, whose ions really pair."], "caution": "Some of these results are doubtful; see the notes after them.", "values": {"electron_mass_mₑ": 5.3, "electron_masses_by_direction_mₑ": {"at 13° from [10−1]": 3.2, "at 14° from [101]": 6.8, "along b": 8.6}, "electron_density_of_states_mass_mₑ": 2.9, "effective_density_of_conduction_states_at_300_K_per_cm3": 1.3e+20, "conduction_bottom_at": "zone-boundary point k = (0, 1, 0)", "distance_to_the_next_conduction_band_of_its_spin_eV": 0.05, "distance_to_the_conduction_bottom_of_the_other_spin_eV": 0.94, "hole_mass_mₑ": 2.0, "hole_masses_by_direction_mₑ": {"at 2° from c": 0.72, "at 2° from the normal to the bc plane": 9.1, "along b": 38}, "hole_density_of_states_mass_mₑ": 3.3, "effective_density_of_valence_states_at_300_K_per_cm3": 1.5e+20, "valence_top_at": "zone-boundary point k = (0.5, 0.5, 0)", "distance_to_the_next_valence_band_of_its_spin_eV": 0.13, "distance_to_the_valence_top_of_the_other_spin_eV": 0.04}, "structure": {"cell": {"a": 9.352, "b": 16.455, "c": 6.088, "beta": 120.06}, "sites": [["Ag", "4a", 0, 0, 0], ["V", "4e", 0, 0.3554, 0.25], ["Cl", "4e", 0, 0.8893, 0.25], ["Cl", "8f", 0.1335, 0.2823, 0.126], ["Cl", "8f", 0.1792, 0.432, 0.5491]], "relaxed_in": "r²SCAN+U+rVV10 (U = 1 eV on V)", "starting_structure": "a calculated one from the Alexandria database"}, "ground_state": {"method": "r²SCAN+U+rVV10", "program": "dft", "energy_above_hull_meV_per_atom": 97, "magnetic_order": "ferromagnetic", "kind_of_order_is_decided_in_this_method": false}, "notes_on_the_results": {"notes": ["HSE06 puts the valence top near k = (0.33, 0, 0), so the holes' masses may differ from these.", "The gap of these bands, 0.59 eV, is well under HSE06's, 1.63, but HSE06 can overstate the gaps of such compounds, so either may be the nearer.", "The real crystal may be a metal, without these band edges.", "The remaining notes are on the crystal's structure and ground state.", "The crystal's relaxation moved far from the starting structure.", "The magnetic order is undecided, since the lowest states are too close to rank with confidence.", "The gap depends on the order: in r²SCAN+U+rVV10 and on the same k-points, another state, with opposed spins and no net moment, has a gap that is 0.09 eV wider."], "on_the_method": {"known_error": "We have no test on magnets or on bands as narrow as its electrons', whose masses depend strongly on the functional and the U, and whose real carriers often hop as small polarons."}}, "run_times": {"this_property": ["r²SCAN+U+rVV10 single point with band energies, 6 runs (14 atoms, 90 k-points, spin-polarised): from 10 s (bands at 47 k-points) to 74 s (bands at 260 k-points) on 16 vCPUs, summing to 3.8 min.", "BoltzTraP2, band interpolation and Boltzmann transport (14 atoms, 9 bands, 519 irreducible k-points): 5 s on 4 vCPUs (AMD EPYC).", "Together these used 60 vCPU-minutes."]}}